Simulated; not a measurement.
{"formula": "Pb2MgPuO8", "space_group": "Cmmm", "property": "effective masses", "method": {"name": "r²SCAN without spin–orbit coupling or phonons, as the bare bands' conductivity masses, averaged over each edge's carriers at 300 K", "program": "The DFT code and BoltzTraP2 26.3.1"}, "notes": ["A carrier's mass is the harmonic mean over directions.", "The distance to the next band is the least at one k-point, among the states within 0.1 eV of the edge.", "The moments are held in their order, which a real crystal may have lost at 300 K. Another order, even of nearly the same energy, can halve or double a heavy mass.", "Values are capped at 50 mₑ. A heavier mass is only rough, and the interpolation's noise can make it far too light.", "In reality an actinide's 5f bands are much changed by spin–orbit coupling and by correlation, which are left out, so the figures for any edge that is made of them are only a rough guide.", "The remaining notes are on the crystal's structure and ground state.", "A partly filled 5f shell has several states in r²SCAN, and a calculation can end in one that is up to 0.1 eV per atom above the lowest, with another gap and another ranking of the magnetic orders.", "r²SCAN puts the filled 5f levels of plutonium too high and the empty ones too low, so the real gap may be much wider than r²SCAN's, as it was by 1.5 to 2 eV in our tests of three dioxides.", "r²SCAN can choose the wrong magnetic order, or give one to a crystal that really has none."], "caution": "Some of these results are doubtful; see the notes after them.", "values": {"electron_mass_mₑ": 11, "electron_masses_by_direction_mₑ": {"along c": 7.2, "along b": 8.0, "along a": "over 50"}, "electron_density_of_states_mass_mₑ": 12, "effective_density_of_conduction_states_at_300_K_per_cm3": 1e+21, "distance_to_the_next_conduction_band_of_its_spin_eV": 0.12, "hole_mass_mₑ": 5.2, "hole_masses_by_direction_mₑ": {"along a": 2.9, "along b": 4.8, "along c": 43}, "hole_density_of_states_mass_mₑ": 7.3, "effective_density_of_valence_states_at_300_K_per_cm3": 5e+20, "distance_to_the_next_valence_band_of_its_spin_eV": 0.57}, "structure": {"cell": {"a": 7.103, "b": 7.107, "c": 6.464}, "sites": [["Pb", "4k", 0, 0, 0.2431], ["Mg", "2b", 0.5, 0, 0], ["Pu", "2c", 0.5, 0, 0.5], ["O", "4g", 0.202, 0, 0], ["O", "4h", 0.193, 0, 0.5], ["O", "8n", 0, 0.3165, 0.2646]], "relaxed_in": "r²SCAN", "starting_structure": "a calculated one from the Alexandria database"}, "ground_state": {"method": "r²SCAN", "program": "dft", "energy_above_hull_meV_per_atom": 55, "magnetic_order": "antiferromagnetic"}, "notes_on_the_results": {"notes": ["Electrons: 7.15 mₑ along c, 7.96 along b and 62 along a, with a harmonic mean of 10.7. Their density-of-states mass, with all bands and valleys, is 11.8 mₑ. At the edge's own wavevector, the next band of its spin lies 0.23 eV higher. Among the states within 0.1 eV of the edge, that vertical distance falls to about 0.12 eV.", "The gap of these bands, 1.03 eV, is well under HSE06's, 2.65, so their edges may be other states than the real ones, or have other shapes.", "The magnetic cell is twice as large as the crystal's primitive cell. That folds the bands, so the next band can be the same one, brought from another wavevector.", "The remaining notes are on the crystal's structure and ground state.", "The ground state's moments on plutonium are the spins alone, without the orbital moments that spin–orbit coupling brings. The real moments on plutonium, and their order, may be quite different, or they may vanish."], "on_the_method": {"known_error": "We have no test on magnets or on bands as narrow as its electrons' and holes', whose masses depend strongly on the functional, and whose real carriers often hop as small polarons."}}, "run_times": {"this_property": ["r²SCAN single point with band energies, 6 runs (24 atoms, 128 k-points, spin-polarised): from 15 s (bands at 5 k-points) to 5.3 min (bands at 320 k-points) on 16 vCPUs, summing to 13 min.", "BoltzTraP2, band interpolation and Boltzmann transport (24 atoms, 10 bands, 207 irreducible k-points): 7 s on 4 vCPUs (AMD EPYC).", "Together these used 3.3 vCPU-hours."]}}